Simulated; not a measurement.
{"formula": "Ba2NiZn2", "space_group": "R-3m", "property": "Bader charges", "method": {"name": "r²SCAN, with Bader's analysis of the density", "program": "our DFT code", "known_error": "In our tests on over 100 crystals, our DFT code's and VASP's mean charges of an element differed by 0.01 e in the median, and by about 0.3 e at most, in perchlorates, where our DFT code's match a calculation with all the electrons."}, "notes": ["A Bader charge is not an oxidation state: in a salt it's usually smaller, and in an alloy it also counts how the atoms share the space.", "Our own script averages the atoms' charges, and gives any maximum of the density on a bond between two like atoms of a non-metal or metalloid to those atoms.", "Electrons between the atoms, as in an electride, count as an atom's unless the density has a maximum there."], "caution": "Some of these results are doubtful; see the notes after them.", "structure": {"cell": {"a": 4.246, "c": 29.016}, "sites": [["Ba", "6c", 0, 0, 0.4306], ["Ni", "3a", 0, 0, 0], ["Zn", "6c", 0, 0, 0.3185]], "relaxed_in": "r²SCAN", "starting_structure": "a calculated one from the Alexandria database"}, "values": {"mean_charges_e": {"Ba": null, "Ni": -0.66, "Zn": -0.3}, "mean_basin_volumes_Å3": {"Ba": 41.8, "Ni": 20.7, "Zn": 19.2}, "electrons_outside_the_atoms_per_formula_unit": null}, "ground_state": {"method": "r²SCAN", "program": "our DFT code", "energy_above_hull_meV_per_atom": 65, "magnetic_order": "none"}, "notes_on_the_results": {"notes": ["The density has maxima away from the nuclei, whose 0.31 electrons per formula unit belong to no atom.", "Some are so faint that a small change of the density could remove them. Ba has +0.78 e with them and about +0.63 without, so its charge is not settled.", "The basins leave out 6% of the cell, where the density is under 0.001 electrons per bohr³ or belongs to no atom."]}, "run_times": {"this_property": ["Our DFT code, r²SCAN single point with Bader charges (5 atoms, 722 k-points): 17 s on 4 vCPUs (AMD EPYC)."]}}